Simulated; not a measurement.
{"step": "Ti(CH2)* → Ti* + CH2*", "face": "C54-TiSi₂(131)", "about": "Part of a network of reactions for the thermal atomic layer deposition of TiSi2 on itself. The slab was cut from the crystal at rev-vdW-DF2's lattice (a = 4.805, b = 8.267, c = 8.541 Å), and is 7.5 Å thick, with its lowest 50% of atoms held and Si and Ti outermost. In rev-vdW-DF2 its surface energy is 10% above that of the lowest face that was tried, (111), at chemical potentials midway between those of the film's equilibria with its two neighbouring solids. In rev-vdW-DF2's tests of this slab with Cl, CO and an adatom, a finer k-mesh than the energies' moved an energy of adsorption by up to 0.01 eV (0.8%), a wider cell (where the site was the same) by 0.008 eV (0.5%), and more held layers by 0.01 eV (0.7%), where the percentages are of those energies' mean size. By rev-vdW-DF2's static energies this ending would take up more Si even at the film's Si-poor limit, so a lone fragment here binds to a face that would probably be partly covered. The film is taken to be this form of the crystal, though it may grow in another, or be amorphous.", "method": "Plane-wave PAW DFT in our DFT code. rev-vdW-DF2 made the structures and vibrations, from starts that learned potentials proposed, and r²SCAN+rVV10, optB88-vdW and RPBE are single points on those structures. optB88-vdW is close kin to rev-vdW-DF2, so their agreement shows little, and RPBE has no dispersion, so it binds large fragments too weakly. A star marks what is adsorbed. Each fragment is alone in its cell on a clean face, where a film that grows is crowded and rough. Energies are electronic, with no zero-point energy unless they say so. The slab is Ti24Si48, with its lowest 36 atoms held, in a cell of 1.11 nm² by 22.5 Å, with a dipole correction. Its k-mesh is 2×2 shifted for structures and 3×3 shifted for energies, which are extrapolated from a Gaussian smearing of 0.2 eV. Each energy had a search for lower electronic states. rev-vdW-DF2's also tested for a magnet, and the other methods have spin only where it found one. Wavenumbers are with the slab held still, so by the reduced mass the stretch of a bond to one of its atoms is too low, by up to about half where that atom is much the lighter. Reactants and products are each at their lowest found, and apart, from runs that aren't among those timed here. Atoms count as bonded within 1.22 times the sum of their covalent radii plus 0.1 Å, and hollows of different stacking aren't told apart.", "search": "The learned potential PET-MAD began 18 scans and 40 guesses with the bonds half made, and refined the lowest, which it also tried at 24 other places. Another learned potential climbed from 32 copies of the lowest tops. DFT tried 4 of the lowest paths, and a lower one may exist. Moves between sites and conformers are taken to be faster than the step. One calculator jumped between all these structures, which is the likely cause of any warning on its trajectory's energy.", "known_errors": ["Against 15 barriers of small molecules on Ru, Rh, Ir and NiAl, derived from measurements (three are those of functionals that match molecular beams, one of them RPBE), the mean absolute error was 0.41 eV (46% of the mean size) in rev-vdW-DF2, 0.50 (55%) in r²SCAN+rVV10, 0.35 (39%) in optB88-vdW and 0.16 (18%) in RPBE. On average rev-vdW-DF2 put the 7 from the gas 0.56 eV (77%) too low, the 5 splittings on the surface 0.29 eV (31%) too low and the 3 recombinations 0.28 eV (22%) too high. In rev-vdW-DF2, 29 differences between them of over 0.2 eV (0.87 on average) were 58% off, and 86% had the right sign. So rev-vdW-DF2 missed our pass mark (0.2 eV and 25%, with differences under 50% off and 85% right in sign). RPBE met it. Trends between faces are barely tested. No measured case had a halogen, a precursor or a large ligand, or was on Mo or a silicide.", "In all 26 whole reactions that were checked against tabulated enthalpies (of metal halides, carbonyls and RuO₄), all four methods put the way from the gaseous precursor to the film too far uphill, by a mean 1.6 to 1.9 eV a molecule (47% to 57% of the mean size). Their spread doesn't show this error, and how it's shared among the steps is unknown.", "A random 162 steps were searched again on PET-MAD alone, about three times as hard and from another seed. In rev-vdW-DF2 its top was over 0.1 eV lower (about 14% of a typical barrier) in 24, and that much higher in 11. Only 10 of the lower ones were converged saddles that lead to the products, and those were at most 0.5 eV lower.", "As a test of the program alone, VASP made r²SCAN+rVV10 single points on the same structures for 1099 steps of smaller fragments without spin. Its barriers differed from our DFT code's by a mean 0.004 eV (0.6% of their mean size), and by at most 0.03."], "outcome": "The top is a saddle that was converged on DFT's forces, with a negative curvature along its mode. DFT relaxations from its two sides gave the structures before and after it. Those could stop at 0.05 eV/Å, so either may be a shelf and no true minimum.", "top_above_the_reactants_eV": {"rev-vdW-DF2": 0.41, "r²SCAN+rVV10": 0.62, "optB88-vdW": 0.38, "RPBE": 0.43, "range": "0.24 eV, 52% of their mean size (0.24 eV without RPBE)"}, "reaction_energy_eV": {"rev-vdW-DF2": -0.07, "r²SCAN+rVV10": -0.05, "optB88-vdW": -0.08, "RPBE": -0.06, "range": "0.03 eV, of values near zero (0.03 eV without RPBE)", "signs": "agree"}, "rates": {"about": "By transition-state theory, at kT/h over the highest in free energy of the top and the two sides, with no tunnelling, diffusion or count of equivalent paths. Where two fragments meet, a constant is per site, and is to be multiplied by both coverages. The adsorbate's atoms vibrate harmonically on a rigid slab, with imaginary modes and those under 50 cm⁻¹ raised to that, which understates the entropy of what is loosely bound.", "°C": [200, 300, 400], "forward": {"rev-vdW-DF2_zero_point_change_to_the_top_eV": -0.03, "rev-vdW-DF2_prefactor_over_the_top_at_300_°C_per_s": "9.2e+12", "log10_rate_constant_per_s": {"rev-vdW-DF2": [8.9, 9.6, 10.2], "r²SCAN+rVV10": [6.7, 7.8, 8.6], "optB88-vdW": [9.2, 9.9, 10.4], "RPBE": [8.6, 9.4, 10.0], "range": [2.5, 2.1, 1.8], "range_without_RPBE": [2.5, 2.1, 1.8]}}, "backward": {"rev-vdW-DF2_zero_point_change_to_the_top_eV": -0.02, "rev-vdW-DF2_prefactor_over_the_top_at_300_°C_per_s": "6.8e+12", "log10_rate_constant_per_s": {"rev-vdW-DF2": [7.9, 8.8, 9.4], "r²SCAN+rVV10": [5.9, 7.1, 8.0], "optB88-vdW": [8.1, 9.0, 9.6], "RPBE": [7.8, 8.7, 9.3], "range": [2.2, 1.9, 1.6], "range_without_RPBE": [2.2, 1.9, 1.6]}}}, "in_rev-vdW-DF2": {"apart": {"Ti(CH2)*": "Ti to 3 Si and 2 Ti; C to 1 Si and 1 Ti", "Ti*": "Ti to 4 Si and 1 Ti", "CH2*": "C to 1 Si and 2 Ti; H to 1 Ti"}, "along_the_path": {"before": {"eV_against_the_top_on_the_structures_mesh": -0.18, "parting_Ti1–C2_Å": 2.24, "bonded": "Ti to 2 Si and 3 Ti; C to 1 Si and 2 Ti; H to 1 Ti"}, "top": {"eV_against_the_top_on_the_structures_mesh": 0.0, "parting_Ti1–C2_Å": 2.95, "bonded": "Ti to 4 Si and 2 Ti; C to 1 Si and 2 Ti; H to 1 Ti"}, "after": {"eV_against_the_top_on_the_structures_mesh": -0.02, "parting_Ti1–C2_Å": 3.4, "bonded": "Ti to 3 Si and 2 Ti; C to 1 Si and 2 Ti; H to 1 Ti"}}, "at_the_top": {"bonds_to_the_slab_Å": {"Ti1–Si(s)": [2.34, 2.88, 2.93, 3.02], "Ti1–Ti(s)": [2.71, 2.8], "C2–Si(s)": [1.94], "C2–Ti(s)": [2.26, 2.29], "H4–Ti(s)": [2.11]}, "own_bonds_Å": {"C2–H3": 1.1, "C2–H4": 1.13}, "bader_charge_e": -0.42, "bader_charges_e": {"Ti1": 0.78, "C2": -1.24, "H3": 0.06, "H4": -0.01}, "work_function_eV": {"clean": 4.38, "with_it": 3.91}, "d_band_centre_of_the_bonded_atoms_when_clean_eV": 1.04, "largest_move_of_a_slab_atom_Å": 0.4, "wavenumbers_cm-1": "25i 120 254 276 312 385 483 664 714 1362 2675 2982", "structure_Å": "Ti1 0.00 0.00 1.29; C2 2.95 0.10 1.20; H3 3.13 0.65 2.13; H4 2.90 -0.98 1.53; Si(s) 0.24 -0.39 -1.01; Si(s) -2.34 0.84 -0.43; Si(s) -0.69 2.63 0.20; Ti(s) 1.74 1.52 -0.12; Ti(s) -1.85 -1.60 -0.07; Si(s) 0.55 -2.62 0.24; Ti(s) 2.68 -1.32 -0.54; Si(s) 4.40 0.55 0.00"}}, "run_times": ["a search for a fragment's poses with the learned potential PET-MAD (76 atoms): 196 s on 16 vCPUs (Intel Xeon).", "a search for a step's saddles with the learned potential PET-MAD (76 atoms): 1,084 s on 16 vCPUs (Intel Xeon).", "rev-vdW-DF2 search for a saddle and its ends in our DFT code, with the learned potential PET-MAD choosing the steps, 2 runs (76 atoms): 722 to 729 s each on 16 vCPUs (Intel Xeon).", "rev-vdW-DF2 relaxation of a slab in our DFT code (72 atoms): 31 s on 16 vCPUs (AMD EPYC).", "rev-vdW-DF2 single point on a slab in our DFT code, with a search for lower electronic states, 3 runs (72 to 76 atoms): 17 to 310 s each on 16 vCPUs (AMD EPYC, Intel Xeon).", "r²SCAN+rVV10 single point on a slab in our DFT code, with a search for lower electronic states, 2 runs (72 to 76 atoms): 79 to 97 s each on 16 vCPUs (AMD EPYC).", "optB88-vdW single point on a slab in our DFT code, with a search for lower electronic states, 2 runs (72 to 76 atoms): 41 to 61 s each on 16 vCPUs (AMD EPYC, Intel Xeon).", "RPBE single point on a slab in our DFT code, with a search for lower electronic states, 2 runs (72 to 76 atoms): 38 to 82 s each on 16 vCPUs (Intel Xeon).", "searches for saddles and their ends with a learned potential, and not DFT (76 atoms): 16 s on one shared H100.", "rev-vdW-DF2 force constants of an adsorbate by finite differences in our DFT code (76 atoms): 211 s on 16 vCPUs (AMD EPYC)."]}